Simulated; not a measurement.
{"formula": "Ba2UO5", "space_group": "C2/c", "property": "relaxed structure and formation energy", "method": {"name": "r²SCAN", "program": "dft", "known_error": "On compounds of Pa to Cm in our tests, with or without rVV10, it missed over 50 measured formation enthalpies by 0.07 to 0.08 eV per atom and 147 volumes by 2.2% on average. Its competing phases and elements may have used any of our builds. Put on one zero, their energies agreed within 0.13 meV per atom in nine of ten, but about one magnetic run in fifty ended in another state."}, "notes": ["A learned potential took the relaxation's first steps, and DFT finished it. No distortion of lower symmetry was looked for, except any that an order of spins or orbitals brings, so the crystal may be unstable against one.", "The values with spin–orbit coupling rest on a further run, with no atom moved. All the others leave it out. With Pa to Cm we haven't tested the coupling's effect on the formation energy against measurement, and it can differ much between functionals and between programs.", "The hull is built from a list of measured and predicted phases of these elements, in the same method. Most of those were relaxed by a learned potential and then loosely by DFT, which in a few left the potential's cell as it was.", "In our tests the cohesive energies of Th to Cm missed by up to 1 eV per atom.", "A label such as O1 counts that element's sites, in the structure's order.", "The formation energy is relative to bcc Ba, α-U and O₂ molecules.", "Our list of phases has no other structure of this formula, so none was compared.", "Uranium has no stable isotope, so this crystal is radioactive.", "Where empty 5f levels set the gap, that in r²SCAN can be far narrower than a hybrid functional's, and we haven't tested it against measurement.", "With spin–orbit coupling a gap in r²SCAN is usually too narrow, so it needn't be nearer the real one than the gap without."], "structure": {"cell": {"a": 12.265, "b": 5.998, "c": 8.452, "beta": 109.87}, "sites": [["Ba", "8f", 0.1676, 0.4662, 0.3322], ["U", "4a", 0, 0, 0], ["O", "4e", 0, 0.1138, 0.25], ["O", "8f", 0.1283, 0.2212, 0.0338], ["O", "8f", 0.1298, 0.2352, 0.5932]], "relaxed_in": "r²SCAN", "before_relaxation": {"source": "a calculated one from the Alexandria database", "space_group": "C2/c", "cell": {"a": 12.398, "b": 6.056, "c": 8.523, "beta": 109.81}, "sites": [["Ba", "8f", 0.1683, 0.467, 0.3323], ["U", "4a", 0, 0, 0], ["O", "4e", 0, 0.1089, 0.25], ["O", "8f", 0.1274, 0.2224, 0.0339], ["O", "8f", 0.1296, 0.2336, 0.5923]]}}, "values": {"formation_energy_eV_per_atom": -3.374, "energy_above_hull_meV_per_atom": 0, "cohesive_energy_eV_per_atom": 6.34, "band_gap_eV": 2.43, "gap_is_direct": true, "least_direct_gap_eV": 2.43, "density_g_per_cm3": 6.73, "volume_Å3_per_atom": 18.27, "magnetic_order": "none", "formation_energy_with_spin_orbit_eV_per_atom": -3.405, "band_gap_with_spin_orbit_eV": 2.12, "least_direct_gap_with_spin_orbit_eV": 2.12, "dimensions_of_bonding": 3, "is_polar": false, "nearest_neighbours_Å": {"U–O": 2.0, "Ba–O": 2.62}, "neighbours": {"Ba": "7 O at 2.62 to 2.86 Å", "U": "6 O (2 at 2.00, 2 at 2.07 and 2 at 2.22 Å) [UO₆ octahedron, uneven bonds, angles 84 to 96°]", "O1": "2 U at 2.22 Å (144° apart) and 2 Ba at 2.86 Å", "O2": "1 U at 2.00 Å and 3 Ba (1 at 2.68 and 2 at 2.82 Å)", "O3": "1 U at 2.07 Å and 3 Ba (1 at 2.62, 1 at 2.64 and 1 at 2.77 Å)"}, "shortest_distances_of_other_pairs_Å": {"Ba–U": 3.84, "Ba–Ba": 3.87}, "lowest_mixture_of_other_formulas": [{"formula": "Ba3UO6", "space_group": "P2_1/c", "share_of_atoms": 0.625, "formation_energy_eV_per_atom": -3.291, "structure_is_by_analogy": true}, {"formula": "BaUO4", "space_group": "Pbcm", "share_of_atoms": 0.375, "formation_energy_eV_per_atom": -3.444, "structure_is_from": "the Materials Project"}], "energy_above_that_mixture_meV_per_atom": -26}, "notes_on_the_results": {"notes": ["Through its 7 O, Ba shares edges with 6 Ba and 3 U, and corners with 1 Ba and 2 U. Through its 6 O, U shares edges with 6 Ba, and corners with 4 Ba and 2 U (U–O–U 144°).", "The relaxed crystal is itself among the listed phases, one from Alexandria.", "No moments survive from a start with parallel spins.", "The band gap is direct, at the zone-boundary point k = (0.5, 0.5, 0). The valence bands are as high at a point near k = (0.14, 0.45, −0.05), to within 0.01 eV. Here k is in the reciprocal axes of the conventional cell."]}, "run_times": {"relaxation_and_ground_state": ["The learned potential PET-OMat, first guess at the structure, which DFT may not use (16 atoms): 11 s on 4 vCPUs (Intel Xeon).", "r²SCAN single point, 3 runs (16 atoms): from 6 s (30 k-points) to 21 s (162 k-points) on 4 vCPUs, summing to 39 s.", "r²SCAN relaxation (16 atoms, 36 k-points, 7 steps): 85 s on 4 vCPUs (Intel Xeon 6975P-C).", "r²SCAN single point with band energies (16 atoms, 36 k-points, bands at 88 k-points): 4 s on 16 vCPUs (AMD EPYC 9R05).", "r²SCAN single point with band energies (16 atoms, 36 k-points, bands at 50 k-points): 19 s on 4 vCPUs (Intel Xeon 6975P-C).", "r²SCAN+SOC single point with band energies (16 atoms, 30 k-points, bands at 12 k-points): 36 s on 4 vCPUs (Intel Xeon 6975P-C).", "r²SCAN+SOC single point with band energies (16 atoms, 30 k-points, with a search for the band edges over many further k-points): 4 s on one H100 GPU.", "Together these used 14 vCPU-minutes and 4 s of an H100."]}}